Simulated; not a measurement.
{"formula": "HfAl", "space_group": "Cmcm", "property": "Raman spectrum", "method": {"name": "harmonic modes at Γ, from force constants by perturbation theory in r²SCAN", "program": "The DFT code, with our own scripts for the modes and their symmetries", "known_error": "In our tests on 8 metals, half of 23 measured Raman lines were met within 2.1%, but three were 13 to 15% off."}, "notes": ["The lines' areas aren't calculated.", "The k-points can move a metal's low modes far: in our tests a denser mesh raised one by half in one metal, and made a large imaginary one real in another.", "The values leave out spin–orbit coupling."], "caution": "Some of these results are doubtful; see the notes after them.", "structure": {"cell": {"a": 3.25, "b": 10.818, "c": 4.272}, "sites": [["Hf", "4c", 0, 0.1627, 0.25], ["Al", "4c", 0, 0.4298, 0.25]], "relaxed_in": "r²SCAN", "starting_structure": "a calculated one from the Materials Project"}, "values": {"lines_allowed_by_symmetry": 6, "strongest_line_cm-1": null, "strongest_line_percent_of_area": null, "strongest_line_efficiency_1e-9_per_cm_per_sr": null, "total_efficiency_1e-9_per_cm_per_sr": null, "lines": [{"frequency_cm-1": 90, "symmetry": "B3g", "kinetic_energy_and_motion": "Hf 98%"}, {"frequency_cm-1": 111, "symmetry": "B1g", "kinetic_energy_and_motion": "Hf 93%"}, {"frequency_cm-1": 119, "symmetry": "Ag", "kinetic_energy_and_motion": "Hf 99%"}, {"frequency_cm-1": 241, "symmetry": "B1g", "kinetic_energy_and_motion": "Al 93%"}, {"frequency_cm-1": 339, "symmetry": "Ag", "kinetic_energy_and_motion": "Al 99%"}, {"frequency_cm-1": 406, "symmetry": "B3g", "kinetic_energy_and_motion": "Al 98%"}], "optical_modes_by_where_symmetry_allows_them": {"Raman": "2Ag + 2B1g + 2B3g", "infrared": "B1u + B2u + B3u"}}, "ground_state": {"method": "r²SCAN", "program": "dft", "energy_above_hull_meV_per_atom": 20, "magnetic_order": "none"}, "notes_on_the_results": {"notes": ["In r²SCAN the crystal has no gap, so any laser would be in resonance.", "A separate calculation of its harmonic spectrum, by frozen waves, found no imaginary mode at its own wavevectors.", "The remaining notes are on the crystal's structure and ground state.", "Learned potentials relaxed some other structures of this formula and put them higher, and DFT didn't calculate them, so one may still be lower."]}, "run_times": {"this_property": ["r²SCAN DFPT Γ-point phonons with their ground state (4 atoms, 2,560 k-points): 7.5 min on 16 vCPUs (AMD EPYC)."]}}